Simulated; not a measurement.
{"material": "amorphous SiO₂/largely crystalline HfO₂ with an oxide layer of 75% Al and 25% Y", "family": "dipole layers between amorphous silica and largely crystalline hafnia", "design": {"dopant": "Al", "codopant": "Y", "share": 25}, "added_cations_1e14_per_cm2": {"Al": 5.44, "Y": 1.81}, "method": "Learned potentials made this structure. NEP89 quenched the two films, and PET-MAD relaxed them, and then, with every mass set to 25 u, melted the middle of the stack at 5000 K, held it at 3200 K for 4.5 ps, cooled it to 1400 K in 9 ps and then to 100 K, and relaxed it. r²SCAN at 500 eV (PAW, Γ point, dipole correction) then relaxed it for up to 12 steps, towards 0.12 eV/Å. Atoms tagged 0 stayed where the potentials put them, and those tagged 2 moved as one body. The undoped stacks' and crystalline oxides' values were calculated beforehand in the DFT code, with the same PAW files. A threshold shift is the vacuum step of a blank, which is the same stack with a layer of HfO₂, less this stack's.", "check_against_measurements": "This method missed its check: for six elements, differences between mean shifts were 0.32 V off, where 0.25 was allowed and predicting no change gives 0.44. That supports a large change's direction, and not its size. The other quantities are unchecked. Measured with Al alone, in other stacks: +40 mV for each 10¹⁴/cm² (Suarez-Segovia et al., IEEE Electron Device Letters), and +0.12 V for 0.56 nm of its oxide (Zheng et al., IEEE Transactions on Electron Devices, 2022). Measured with Y alone, in other stacks: −0.14 V for 0.1 nm of its oxide, and −0.22 V for 0.7 nm (Zheng et al., IEEE Transactions on Electron Devices, 2022).", "limits": "There is no silicon channel, gate metal or fixed charge, and the layer was put at the interface by hand. The potentials have no explicit long-range electrostatics. PET-MAD's energies favour large dipoles more than r²SCAN's do, so it probably exaggerates differences between layers. The slab's free faces can set its gap. The melt's height is fixed by an assumed volume for each oxide, which the added thickness mostly repeats.", "note": "This is one small glass. Its step scatters from glass to glass by 0.6 to 1.2 V, depending on the layer, so only the mean of many is a prediction. A state's shares are as the DFT code divides it among the atoms, and another division would give other shares.", "zero_of_the_shifts": "The blank only adds HfO₂ to HfO₂, which should shift nothing, yet its vacuum step lies 0.26 ± 0.05 V from that of the stack with no layer, for an unknown cause. So the zero of these shifts is unsure by about that much, and those from the blank were mostly more negative than the measured ones. This layer's mean shift is negative from the blank and positive from the stack with no layer, so the calculation doesn't show which way it moves a threshold.", "threshold_shift_of_all_cells_V": {"mean": -0.074, "standard_error": 0.081, "cells": 128, "mean_from_the_stack_with_no_layer": 0.19}, "r2SCAN": {"vacuum_step_hafnia_less_silica_eV": -2.469, "slab_gap_eV": 3.628, "highest_filled_state_shares": {"O": 0.95, "Si": 0.03, "Hf": 0.0, "Al": 0.0, "Y": 0.02}, "lowest_empty_state_shares": {"O": 0.4, "Si": 0.0, "Hf": 0.6, "Al": 0.0, "Y": 0.0}, "threshold_shift_V": 0.47, "largest_force_left_eV_per_angstrom": 0.094, "dopants": {"Al": {"effective_coordination_number": 4.04, "oxygen_bond_angstrom": 1.784, "share_of_its_oxygens_on_Si": 0.29, "share_of_its_oxygens_on_Hf": 0.67}, "Y": {"effective_coordination_number": 4.68, "oxygen_bond_angstrom": 2.269, "share_of_its_oxygens_on_Si": 0.55, "share_of_its_oxygens_on_Hf": 0.36}}, "Si_O_Si_bridges": 43, "oxygens_on_one_Si": 10, "O_O_bonds": 0}, "HSE06_on_that_structure": {"vacuum_step_hafnia_less_silica_eV": -2.625, "slab_gap_eV": 4.701}, "structure_from_the_learned_potentials": {"cell_angstrom": [10.5, 10.5, 29.0], "elements": "O O O O Si O O Si O O O Si O O Si O O Si O O O O O O O O O O Si O Si O Si O O Si O Si O O O O Si O Si O O Si O O Si Si Si O O Si O O O O O Si Si O Si Si O Si Si Si O O O O O O O O O O O Hf Hf O Hf Hf O O O O O O O O O O O O O Hf O Hf O Hf O O O Hf O O O O Hf O O O O O Hf O Hf O Hf Hf Hf Hf Hf Hf Hf Hf O O O Hf Hf O O Hf O O O Hf O Hf O O Al Y Al O Y O O O O Al O Al Al O Al O O O", "tags": "10111101010011110011001101001001100010001001010101010111000000010100100111211111222121211122212122222212121112221111221211211111212212222222111211111111111111111111", "positions_angstrom": [[1.373, 2.093, 9.948], [8.316, 8.392, 5.596], [5.44, 7.044, 13.697], [4.919, 4.891, 12.279], [2.164, 2.255, 11.372], [9.616, 4.858, 12.753], [6.318, 6.711, 5.418], [4.743, 4.079, 10.857], [1.421, 1.264, 5.671], [6.815, 1.304, 9.916], [6.534, 1.057, 6.096], [5.37, 5.598, 6.109], [4.944, 9.719, 10.453], [4.085, 4.988, 9.712], [9.916, 8.768, 13.433], [1.462, 3.21, 12.455], [9.181, 1.003, 5.738], [1.27, 0.757, 8.968], [8.729, 9.808, 13.718], [7.777, 2.26, 12.133], [0.269, 9.429, 5.872], [5.67, 9.144, 5.904], [9.437, 7.481, 12.569], [3.538, 7.549, 9.218], [2.613, 5.385, 7.712], [7.336, 5.998, 12.057], [7.86, 4.992, 8.274], [8.038, 2.604, 7.454], [5.794, 6.34, 12.327], [3.978, 0.631, 5.872], [2.709, 4.539, 6.328], [9.37, 6.038, 10.343], [4.147, 8.3, 10.56], [3.137, 3.019, 6.625], [5.168, 0.045, 8.17], [8.206, 8.943, 8.496], [1.189, 9.977, 9.944], [0.126, 0.5, 6.255], [1.202, 4.577, 5.736], [2.591, 0.856, 8.041], [5.546, 1.884, 14.774], [9.595, 8.329, 7.918], [6.825, 8.054, 6.179], [5.203, 7.227, 11.118], [2.78, 1.459, 6.541], [3.719, 2.87, 11.302], [8.992, 4.563, 5.934], [8.959, 6.075, 11.963], [10.44, 6.802, 5.944], [6.212, 3.664, 10.403], [10.389, 5.257, 6.417], [1.745, 9.804, 11.497], [3.793, 6.082, 8.553], [0.565, 9.481, 12.506], [8.833, 3.485, 9.962], [7.506, 2.669, 10.611], [3.939, 5.173, 5.44], [8.042, 10.459, 7.931], [7.034, 8.044, 7.808], [0.086, 0.824, 7.867], [4.993, 6.322, 7.51], [9.786, 8.22, 6.302], [7.77, 4.099, 6.924], [7.423, 9.274, 9.883], [9.235, 4.966, 9.143], [6.143, 10.378, 9.563], [6.305, 4.276, 6.266], [5.329, 0.082, 6.547], [1.954, 5.008, 15.734], [7.97, 1.132, 6.819], [10.423, 5.112, 8.051], [2.863, 8.629, 11.497], [2.842, 3.686, 16.25], [9.991, 3.499, 19.957], [5.774, 7.054, 23.528], [9.819, 7.16, 19.928], [4.575, 3.403, 19.907], [7.078, 6.984, 19.824], [9.962, 2.18, 14.28], [2.891, 5.506, 14.51], [8.537, 1.803, 21.766], [1.817, 8.8, 23.155], [4.403, 0.051, 22.055], [5.193, 0.103, 20.03], [9.65, 3.553, 22.055], [5.799, 5.336, 19.419], [5.815, 5.298, 21.572], [7.129, 3.774, 19.631], [7.743, 1.473, 18.784], [7.441, 9.028, 18.283], [8.216, 7.049, 23.581], [2.964, 0.051, 23.579], [3.288, 5.301, 21.767], [2.394, 1.628, 14.75], [0.523, 7.053, 23.527], [9.941, 0.038, 19.667], [5.774, 3.55, 23.53], [0.566, 8.799, 21.57], [2.964, 3.55, 23.582], [1.816, 5.3, 23.154], [8.215, 0.05, 23.579], [7.069, 8.8, 23.156], [9.872, 8.551, 17.704], [1.817, 1.798, 23.155], [1.795, 7.055, 19.436], [0.565, 5.301, 21.568], [6.905, 5.756, 17.628], [0.745, 8.835, 19.407], [4.581, 7.064, 19.863], [3.287, 1.802, 21.766], [8.539, 8.8, 21.766], [8.536, 5.302, 21.765], [8.421, 7.095, 18.399], [5.353, 4.741, 15.196], [1.878, 3.667, 19.171], [7.357, 0.655, 16.328], [8.215, 3.552, 23.582], [5.815, 1.793, 21.573], [3.322, 7.125, 17.92], [0.564, 1.792, 21.571], [3.537, 3.208, 18.029], [0.689, 4.159, 15.141], [7.067, 1.799, 23.157], [5.799, 8.742, 19.483], [0.855, 1.946, 15.774], [0.675, 5.329, 19.399], [0.794, 1.764, 19.387], [8.614, 3.473, 18.265], [4.402, 3.552, 22.059], [5.963, 1.913, 19.493], [2.964, 7.05, 23.58], [5.815, 8.798, 21.572], [2.042, 10.452, 19.634], [9.653, 0.052, 22.053], [7.067, 5.3, 23.157], [3.287, 8.801, 21.765], [0.524, 3.553, 23.524], [4.402, 7.053, 22.056], [5.775, 0.052, 23.528], [0.523, 0.051, 23.527], [5.688, 3.12, 17.428], [8.746, 0.1, 17.658], [4.218, 9.003, 18.276], [9.653, 7.051, 22.053], [1.692, 5.945, 17.038], [2.413, 0.735, 11.89], [3.09, 10.422, 18.115], [7.973, 1.254, 14.014], [0.076, 3.653, 13.467], [4.181, 7.267, 16.232], [3.92, 3.147, 14.117], [8.018, 3.604, 16.388], [2.102, 1.519, 17.723], [4.548, 1.138, 17.769], [4.149, 5.22, 18.174], [4.489, 6.264, 14.889], [10.361, 0.15, 16.255], [0.481, 8.992, 16.308], [5.816, 1.54, 16.442], [1.88, 9.042, 17.442], [6.497, 4.448, 16.436], [0.15, 8.252, 14.812], [9.583, 5.338, 18.153], [10.045, 2.073, 17.783]]}, "structure_after_r2SCAN": {"cell_angstrom": [10.5, 10.5, 29.0], "elements": "O O O O Si O O Si O O O Si O O Si O O Si O O O O O O O O O O Si O Si O Si O O Si O Si O O O O Si O Si O O Si O O Si Si Si O O Si O O O O O Si Si O Si Si O Si Si Si O O O O O O O O O O O Hf Hf O Hf Hf O O O O O O O O O O O O O Hf O Hf O Hf O O O Hf O O O O Hf O O O O O Hf O Hf O Hf Hf Hf Hf Hf Hf Hf Hf O O O Hf Hf O O Hf O O O Hf O Hf O O Al Y Al O Y O O O O Al O Al Al O Al O O O", "tags": "10111101010011110011001101001001100010001001010101010111000000010100100111211111222121211122212122222212121112221111221211211111212212222222111211111111111111111111", "positions_angstrom": [[1.386, 2.096, 9.942], [8.316, 8.392, 5.596], [5.477, 7.165, 13.538], [4.972, 4.912, 12.222], [2.218, 2.263, 11.336], [9.669, 4.914, 12.702], [6.318, 6.711, 5.418], [4.78, 4.082, 10.806], [1.421, 1.264, 5.671], [6.835, 1.311, 9.89], [6.534, 1.057, 6.096], [5.37, 5.598, 6.109], [4.97, 9.724, 10.443], [4.074, 4.984, 9.704], [9.975, 8.787, 13.376], [1.546, 3.275, 12.388], [9.181, 1.003, 5.738], [1.27, 0.757, 8.968], [8.811, 9.838, 13.69], [7.815, 2.304, 12.072], [0.269, 9.429, 5.872], [5.67, 9.144, 5.904], [9.445, 7.528, 12.51], [3.513, 7.559, 9.191], [2.613, 5.385, 7.712], [7.375, 5.995, 12.01], [7.86, 4.992, 8.274], [8.038, 2.604, 7.454], [5.838, 6.374, 12.219], [3.978, 0.631, 5.872], [2.709, 4.539, 6.328], [9.381, 6.075, 10.303], [4.176, 8.303, 10.504], [3.137, 3.019, 6.625], [5.168, 0.045, 8.17], [8.206, 8.943, 8.496], [1.225, 9.97, 9.934], [0.126, 0.5, 6.255], [1.202, 4.577, 5.736], [2.591, 0.856, 8.041], [5.685, 2.013, 14.629], [9.595, 8.329, 7.918], [6.825, 8.054, 6.179], [5.256, 7.203, 10.974], [2.78, 1.459, 6.541], [3.788, 2.86, 11.281], [8.992, 4.563, 5.934], [8.989, 6.114, 11.909], [10.44, 6.802, 5.944], [6.241, 3.676, 10.333], [10.389, 5.257, 6.417], [1.811, 9.807, 11.467], [3.793, 6.082, 8.553], [0.63, 9.497, 12.476], [8.87, 3.492, 9.94], [7.533, 2.681, 10.548], [3.939, 5.173, 5.44], [8.042, 10.459, 7.931], [7.034, 8.044, 7.808], [0.086, 0.824, 7.867], [4.993, 6.322, 7.51], [9.786, 8.22, 6.302], [7.77, 4.099, 6.924], [7.443, 9.28, 9.891], [9.235, 4.966, 9.143], [6.164, 10.38, 9.543], [6.305, 4.276, 6.266], [5.329, 0.082, 6.547], [2.044, 5.133, 15.606], [7.97, 1.132, 6.819], [10.423, 5.112, 8.051], [2.924, 8.631, 11.489], [2.971, 3.837, 16.097], [10.158, 3.653, 19.758], [5.966, 7.216, 23.333], [9.976, 7.297, 19.74], [4.754, 3.553, 19.721], [7.235, 7.129, 19.631], [10.085, 2.239, 14.166], [2.94, 5.688, 14.388], [8.728, 1.964, 21.571], [2.008, 8.961, 22.959], [4.595, 0.212, 21.86], [5.367, 0.255, 19.844], [9.842, 3.714, 21.86], [5.965, 5.477, 19.218], [6.007, 5.459, 21.377], [7.299, 3.928, 19.43], [7.926, 1.626, 18.61], [7.605, 9.175, 18.113], [8.408, 7.21, 23.385], [3.156, 0.212, 23.384], [3.479, 5.462, 21.572], [2.557, 1.734, 14.648], [0.715, 7.214, 23.331], [10.107, 0.195, 19.477], [5.966, 3.712, 23.335], [0.758, 8.96, 21.374], [3.156, 3.712, 23.387], [2.008, 5.462, 22.959], [8.407, 0.211, 23.384], [7.26, 8.961, 22.961], [10.025, 8.672, 17.556], [2.009, 1.96, 22.96], [1.957, 7.209, 19.288], [0.756, 5.462, 21.373], [7.049, 5.891, 17.43], [0.908, 8.975, 19.23], [4.75, 7.219, 19.67], [3.479, 1.963, 21.571], [8.73, 8.961, 21.57], [8.728, 5.463, 21.569], [8.574, 7.224, 18.214], [5.434, 4.883, 15.049], [2.045, 3.803, 18.996], [7.5, 0.778, 16.189], [8.407, 3.713, 23.387], [6.006, 1.954, 21.377], [3.478, 7.268, 17.776], [0.756, 1.953, 21.375], [3.697, 3.341, 17.848], [0.786, 4.252, 15.044], [7.259, 1.96, 22.961], [5.964, 8.9, 19.29], [0.992, 2.034, 15.636], [0.847, 5.48, 19.172], [0.96, 1.921, 19.203], [8.777, 3.618, 18.057], [4.593, 3.713, 21.864], [6.142, 2.067, 19.301], [3.156, 7.211, 23.385], [6.007, 8.96, 21.377], [2.211, 10.593, 19.465], [9.845, 0.213, 21.858], [7.259, 5.462, 22.962], [3.479, 8.962, 21.57], [0.716, 3.714, 23.329], [4.594, 7.214, 21.86], [5.966, 0.213, 23.333], [0.715, 0.212, 23.331], [5.84, 3.262, 17.245], [8.901, 0.217, 17.5], [4.375, 9.155, 18.103], [9.845, 7.212, 21.858], [1.804, 6.04, 16.947], [2.46, 0.748, 11.864], [3.246, 10.559, 17.944], [8.077, 1.305, 13.908], [0.162, 3.731, 13.382], [4.308, 7.418, 16.084], [4.05, 3.246, 13.97], [8.15, 3.734, 16.191], [2.269, 1.65, 17.56], [4.706, 1.279, 17.606], [4.295, 5.36, 18.01], [4.552, 6.395, 14.748], [10.525, 0.234, 16.122], [0.624, 9.074, 16.164], [5.965, 1.667, 16.286], [2.032, 9.161, 17.284], [6.635, 4.586, 16.233], [0.226, 8.246, 14.735], [9.73, 5.481, 17.956], [10.226, 2.235, 17.582]]}, "run_times": ["melt and quench of 2 cells with the learned potential PET-MAD, 64 runs (164 atoms): 2,008 to 5,995 s each on 4 vCPUs (AMD EPYC, Intel Xeon).", "r²SCAN relaxation, 128 runs (164 atoms): 88 to 833 s each on 16 vCPUs (AMD EPYC, Intel Xeon).", "HSE06 single point, 4 runs (164 atoms): 411 to 614 s each on 16 vCPUs (AMD EPYC)."]}